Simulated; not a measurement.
{"formula": "WP2O7", "space_group": "Pa-3", "property": "dielectric response", "method": {"name": "r²SCAN+U (U = 3 eV on W) finite displacements for the vibrations and the Born charges, by forces and Berry phases, and HSE06 perturbation theory for the electronic permittivity, at 0 K, in its magnetic order and averaged over that order's domains", "program": "dft", "known_error": "In our tests of this method on magnetic insulators in which HSE06 gave a value, most of them with a U, the electronic permittivity was typically 5% from the measured one (12 crystals, whose mean errors reached 10%), and the static one typically 7% (15, many measured at room temperature, whose mean errors reached 21%), but no tested crystal had a moment on a 4d or 5d metal."}, "notes": ["Perturbation theory here doesn't take r²SCAN with spin, so the electronic permittivity is HSE06's, on the same structure.", "The indices and the reflectance, at normal incidence, hold well below the gap and above the vibrations, and the polarisability is by Clausius and Mossotti's relation.", "Tensors have x along a and y in the plane of a and b, and a Born tensor is that of the atom at its site's listed position, with a row for each direction of the field. An element's sites are numbered in the structure's order.", "The listed frequencies are harmonic, at Γ and transverse, with each degenerate set given once, and a negative one is imaginary. Stability away from Γ wasn't calculated.", "The values leave out spin–orbit coupling.", "The remaining notes are on the crystal's structure and ground state.", "A real form can lie above another if it is made at high pressure or temperature. DFT can also misrank two forms, as r²SCAN puts rutile above anatase, and hcp Co above bcc.", "The gap in r²SCAN+U may be too narrow, but a U on Mo or W can also open a gap in a crystal that is really a metal.", "The magnetic orders were compared without spin–orbit coupling, which is strong on W, and can change which is lowest.", "r²SCAN+U can choose the wrong magnetic order, or give one to a crystal that really has none."], "values": {"static_permittivity": null, "electronic_permittivity": 2.98, "ionic_permittivity": null, "refractive_index": 1.73, "principal_refractive_indices": [1.726, 1.726, 1.726], "birefringence": 0.0, "reflectance_below_the_gap": 0.071, "electronic_polarisability_Å3_per_formula_unit": 13.5, "static_permittivity_tensor": null, "electronic_permittivity_tensor": [[2.98, 0, 0], [0, 2.98, 0], [0, 0, 2.98]], "born_charges_e": [{"site": "W", "mean": 5.3, "tensor": [[5.3, 0.1, -0.11], [-0.11, 5.3, 0.1], [0.1, -0.11, 5.3]]}, {"site": "P", "mean": 4.6, "tensor": [[4.6, 0.07, -0.32], [-0.32, 4.6, 0.07], [0.07, -0.32, 4.6]]}, {"site": "O1", "mean": -2.11, "tensor": [[-2.11, -1.07, -1.02], [-1.02, -2.11, -1.07], [-1.07, -1.02, -2.11]]}, {"site": "O2", "mean": -2.06, "tensor": [[-1.26, -0.82, 0.12], [-0.83, -3.74, 0.71], [0.15, 0.84, -1.2]]}], "infrared_active_frequencies_cm-1": [15, 31, 107, 154, 175, 218, 273, 280, 375, 383, 499, 563, 586, 1010, 1118, 1139, 1167], "permittivity_that_each_adds": null, "other_optical_frequencies_cm-1": [-140, -45, 57, 98, 129, 137, 170, 197, 202, 265, 265, 267, 289, 289, 290, 334, 383, 491, 505, 543, 561, 573, 698, 708, 926, 941, 1018, 1120, 1155, 1165, 1207, 1307], "highest_polar_longitudinal_frequency_cm-1": 1295}, "structure": {"cell": {"a": 8.292}, "sites": [["W", "4a", 0, 0, 0], ["P", "8c", 0.39, 0.39, 0.39], ["O", "4b", 0.5, 0.5, 0.5], ["O", "24d", 0.0547, 0.7183, 0.4094]], "relaxed_in": "r²SCAN+U (U = 3 eV on W)", "starting_structure": "a calculated one from the Materials Project"}, "ground_state": {"method": "r²SCAN+U", "program": "dft", "energy_above_hull_meV_per_atom": 38, "magnetic_order": "antiferromagnetic"}, "notes_on_the_results": {"notes": ["The static permittivity is too unsure to count as a result. A vibration at Γ is imaginary, at 140i cm⁻¹, so in r²SCAN+U the crystal would distort, unless zero-point motion or heat holds it. The ions' response holds only at a minimum. Moving the atoms along the vibration at 140i cm⁻¹ would lower the space group to R-3 or P2_1/c, or further, depending on how its components are combined. As calculated, the static permittivity would be 9.90.", "The lowest optical vibration's kinetic energy is 97% O, and the highest one's 68% O and 32% P.", "By site, the lowest vibration's kinetic energy is 97% O2.", "The structure's symmetry forbids piezoelectricity.", "For comparison, the crystal was relaxed again and calculated wholly in PBEsol, with a U of 6.2 eV on W. Its volume there is 0.8% larger, and its space group is Pbca. Its gap on the k-mesh is then 2.58 eV. That gives a mean electronic permittivity of 3.01 and no firm static one, with the lowest vibration at 49i cm⁻¹. That relaxation, and any run in PBEsol with phonons or Berry phases, count in this record's times, but not in its values.", "The remaining notes are on the crystal's structure and ground state.", "The crystal lies 38 meV per atom above another structure of this formula, one from the Materials Project in space group P2_1."]}, "run_times": {"this_property": ["r²SCAN+U finite-difference Γ-point phonons with their ground state (40 atoms, 32 k-points, spin-polarised): 2.2 h on 16 vCPUs (AMD EPYC).", "r²SCAN+U single point with Berry-phase polarisation, 31 runs (40 atoms, 4×4×4 k-mesh, spin-polarised): 3.2 to 10 min each on 16 vCPUs (AMD EPYC), summing to 2.8 h.", "HSE06 single point (40 atoms, 3×3×3 k-mesh, spin-polarised): 19 min on 16 vCPUs (AMD EPYC).", "HSE06 DFPT permittivity and Born charges with their ground state (40 atoms, 3×3×3 k-mesh, spin-polarised): 7.3 h on 32 vCPUs (AMD EPYC).", "PBEsol+U single point, 5 runs (40 atoms, spin-polarised): from 13 s (3×3×3 k-mesh) to 41 s (96 k-points) on 16 vCPUs (AMD EPYC), summing to 1.9 min.", "PBEsol+U search for the lowest filling of the orbitals, 2 runs (40 atoms, 4 k-points, spin-polarised, light settings): 3.2 to 4.9 min each on 4 vCPUs (AMD EPYC).", "PBEsol+U relaxation, 2 runs (40 atoms, 3×3×3 k-mesh, spin-polarised): 80 s (15 steps) and 1.7 min (18 steps) on 16 vCPUs (AMD EPYC).", "PBEsol+U single point with band energies, 2 runs (40 atoms, 96 k-points, spin-polarised): 50 s (bands at 24 k-points) and 59 s (bands at 56 k-points) on 16 vCPUs (AMD EPYC).", "PBEsol+U DFPT Γ-point phonons, permittivity and Born charges with their ground state (40 atoms, 36 k-points, 144-point k-mesh for the field's response in a reduced basis, spin-polarised): 1.9 h on 16 vCPUs (AMD EPYC).", "Together these used 350 vCPU-hours."]}}